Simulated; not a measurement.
{"formula": "Li2AgSb", "space_group": "F-43m", "property": "surface energy and band edges", "of": {"face": "(1 1 0)", "termination": "Li2AgSb, with Li2AgSb at 2.34 Å beneath it as cut"}, "method": {"name": "r²SCAN on a slab, with HSE06 for the band edges that are marked so", "program": "dft", "known_error": "In our tests on ten faces, ionisation energies were on average 0.4 eV off in HSE06 and 0.8 in r²SCAN, and up to 1.1 and 1.7 too low (MgO), and seven faces' affinities 0.3 and 0.4 eV off on average, and up to 0.9 and 1.2; the surface energy is untested."}, "notes": ["The band edges are the crystal's own, and leave out the face's states in the gap.", "The slab is bare and stoichiometric. A learned potential (PET-OMat) chose its cut and starting positions, from which r²SCAN relaxed it, with its middle held. A reconstruction may have been missed.", "The remaining notes are on the crystal's structure and ground state.", "With spin–orbit coupling a gap in r²SCAN is usually too narrow, so it needn't be nearer the real one than the gap without."], "caution": "The crystal's structure or ground state is in some doubt; see the notes after the results.", "values": {"surface_energy_J_per_m2": 0.53, "ionisation_energy_eV": 3.73, "electron_affinity_eV": 3.07, "ionisation_energy_hse06_eV": 3.83, "electron_affinity_hse06_eV": 2.99, "gap_at_face_eV": 0.53, "empty_surface_states_below_conduction_bottom_eV": 0.13, "tensile_surface_stress_averaged_over_directions_N_per_m": 0.3, "outer_atoms_move_out_from_slab_middle_A": {"Li": {"least": -0.2, "greatest": 0.03}, "Ag": -0.36, "Sb": 0.17}}, "structure": {"cell": {"a": 6.615}, "sites": [["Li", "4a", 0, 0, 0], ["Li", "4c", 0.25, 0.25, 0.25], ["Ag", "4b", 0.5, 0.5, 0.5], ["Sb", "4d", 0.75, 0.75, 0.75]], "relaxed_in": "r²SCAN", "starting_structure": "a measured one from the Crystallography Open Database", "slab": {"atoms": 40, "thickness_A": 23.4, "surface_cell": {"a": 4.68, "b": 6.62, "gamma": 90.0}}}, "ground_state": {"method": "r²SCAN", "program": "dft", "energy_above_hull_meV_per_atom": 0, "magnetic_order": "none"}, "notes_on_the_results": {"notes": ["The cut breaks 6.5 Ag–Sb (2.86 Å) and 6.5 Li–Sb (2.86 Å) bonds per nm², besides 19.4 Li–Ag (2.86 to 3.31 Å), 12.9 Li–Sb (3.31 Å) and 6.5 Li–Li (2.86 Å) contacts, for the two new faces together.", "The values leave out spin–orbit coupling, which takes the crystal's gap from 0.66 to 0.50 eV, and can move both band edges.", "The remaining notes are on the crystal's structure and ground state.", "Learned potentials relaxed some other structures of this formula and put them higher, and DFT didn't calculate them, so one may still be lower.", "Without spin–orbit coupling, a narrow gap in r²SCAN of a compound of Sb, Te, Hg or Tl can be too wide as well as too narrow."]}, "run_times": {"this_property": ["The learned potential PET-OMat, first guess at the structure, which DFT may not use (4 atoms): 6 s on 4 vCPUs (AMD EPYC).", "The learned potential PET-OMat, screening and relaxations of candidate slabs, 3 runs (at most 128 atoms): from 31 s (1 face) to 2.3 min (8 faces) on 16 vCPUs (AMD EPYC), summing to 3.8 min.", "r²SCAN relaxation in a fixed cell, 6 runs (cell with vacuum): from 25 s (28 atoms, 20 k-points, 4 steps) to 3.3 min (88 atoms, 9 k-points, 5 steps) on 16 vCPUs (Intel Xeon), summing to 7.5 min.", "r²SCAN single point, 9 runs: from 11 s (4 atoms, 324 k-points) to 73 s (28 atoms, 30 k-points, cell with vacuum) on 4 vCPUs (Intel Xeon), summing to 4.9 min.", "r²SCAN single point, 16 runs: from 22 s (24 atoms, 144 k-points, cell with vacuum) to 6.9 min (88 atoms, 36 k-points, cell with vacuum) on 16 vCPUs (Intel Xeon), summing to 22 min.", "r²SCAN single point with band energies, 3 runs (cell with vacuum): from 80 s (40 atoms, 30 k-points, bands at 22 k-points) to 2.7 min (48 atoms, 24 k-points, bands at 22 k-points) on 16 vCPUs, summing to 6.0 min.", "r²SCAN single point with band energies (4 atoms, 6×6×6 k-mesh, bands at 1 k-point): 6 s on 4 vCPUs (Intel Xeon).", "HSE06 single point with band energies (4 atoms, 6×6×6 k-mesh, bands at 1 k-point): 11 s on 16 vCPUs (AMD EPYC).", "HSE06 single point, 2 runs (cell with vacuum): 45 s (28 atoms, 12 k-points) and 3.9 min (56 atoms, 4 k-points) on 16 vCPUs (Intel Xeon).", "Together these used 12 vCPU-hours.", "These runs were for 5 cuts of its faces together."]}}